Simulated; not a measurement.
{"material": "amorphous SiO₂/largely crystalline HfO₂ with an oxide layer of W, at 10.9×10¹⁴ cations/cm²", "family": "thinner and thicker dipole layers between amorphous silica and largely crystalline hafnia", "design": {"dopant": "W", "codopant": null, "share": 50, "cations": 12}, "added_cations_1e14_per_cm2": {"W": 10.88}, "method": "Learned potentials made this structure. NEP89 quenched the two films, and PET-MAD relaxed them, and then, with every mass set to 25 u, melted the middle of the stack at 5000 K, held it at 3200 K for 4.5 ps, cooled it to 1400 K in 9 ps and then to 100 K, and relaxed it. r²SCAN at 500 eV (PAW, Γ point, dipole correction) then relaxed it for up to 12 steps, towards 0.12 eV/Å. Atoms tagged 0 stayed where the potentials put them, and those tagged 2 moved as one body. The undoped stacks' and crystalline oxides' values were calculated beforehand in the DFT code, with the same PAW files. A threshold shift is the vacuum step of a blank, which is the same stack with a layer of HfO₂, less this stack's. Each film's order is measured by the strongest Bragg peak of its outermost 12 cations, which is 1 in a perfect crystal. With only that many atoms, even a glass has a sizeable peak by chance. They are mostly atoms that are held during the melt, so either film can be less ordered nearer the layer. A cell counts only if a chain of bonds to oxygen joins the silica to the hafnia. By our own rule, a bond is within 1.25 times the sum of two covalent radii, or 3.1 Å for Ag, Cd, Hg, Tl, Pb, Bi and Po. This test wasn't applied to the blank's cells, or to those of the check against measurements. The blank's layer has as many cations as this one. What HSE06 adds to the blank is taken from a blank with eight.", "check_against_measurements": "At this dose the method failed its check. With La, Al and Y, mean shifts from the blank were 0.37 V off, where predicting no shift gives 0.29, though the three came out in the measured order. From the stack with no layer, which wasn't the check's zero, they were 0.20 V off. The measured values were interpolated or scaled from other doses, and the other elements and quantities are unchecked at this one. No measured shift was compared for W.", "limits": "There is no silicon channel, gate metal or fixed charge, and the layer was put at the interface by hand. The potentials have no explicit long-range electrostatics. PET-MAD's energies favour large dipoles more than r²SCAN's do, so it probably exaggerates differences between layers. The slab's free faces can set its gap. The melt's height is fixed by an assumed volume for each oxide, which the added thickness mostly repeats.", "zero_of_the_shifts": "The blank only adds HfO₂ to HfO₂, which should shift nothing, yet its vacuum step lies 0.41 ± 0.05 V from that of the stack with no layer, for an unknown cause. So the zero of these shifts is unsure by about that much, and those from the blank were mostly more negative than the measured ones. This layer's mean shift is negative from the blank and positive from the stack with no layer, so the calculation doesn't show which way it moves a threshold.", "threshold_shift_of_all_cells_V": {"mean": -0.392, "standard_error": 0.086, "cells": 108, "mean_from_the_stack_with_no_layer": 0.01}, "r2SCAN": {"vacuum_step_hafnia_less_silica_eV": -1.372, "slab_gap_eV": 1.908, "highest_filled_state_shares": {"O": 0.94, "Si": 0.0, "Hf": 0.06, "W": 0.0}, "lowest_empty_state_shares": {"O": 0.39, "Si": 0.0, "Hf": 0.03, "W": 0.58}, "threshold_shift_V": 0.229, "largest_force_left_eV_per_angstrom": 0.113, "dopants": {"W": {"effective_coordination_number": 4.33, "oxygen_bond_angstrom": 1.819, "share_of_its_oxygens_on_Si": 0.05, "share_of_its_oxygens_on_Hf": 0.36}}, "strongest_Bragg_peak_of_the_outermost": {"Hf": 1.0, "Si": 0.56}, "fewest_bonds_to_cut_to_part_the_films": 2, "Si_O_Si_bridges": 47, "oxygens_on_one_Si": 2, "O_O_bonds": 0}, "structure_from_the_learned_potentials": {"cell_angstrom": [10.5, 10.5, 33.0], "elements": "O O O O O O Si O Si Si Si O O O O O Si Si Si O O O O O O Si Si Si O O O Si O O O O Si O O O O Si O O O O Si Si O O Si Si O O Si O O O O O Si Si Si Si O O O Si O O O Si O O Hf O O Hf O Hf O O O Hf O Hf O O O O Hf O Hf Hf Hf Hf O O O O O O Hf O O O Hf O Hf O O O O Hf O O Hf Hf O O O Hf O O Hf O Hf O O O Hf Hf O O O Hf Hf O O O O Hf O O O O O O W O W O O W O W O O O W O O O W O W O O O O O O W W O O O O W O O O W O O O O O O O W O", "tags": "101110011011010001010010011000100001011110010000100011110011111001010101211122122221221112212111211211222111121122221212211221122111221221112221111111111111111111111111111111111111111111111111", "positions_angstrom": [[7.977, 2.564, 9.959], [5.072, 6.774, 6.496], [5.966, 5.8, 9.706], [7.975, 4.466, 11.715], [0.817, 8.265, 11.994], [7.881, 7.636, 6.159], [1.552, 8.604, 6.501], [6.253, 8.372, 10.81], [4.414, 5.36, 9.704], [4.148, 9.952, 6.334], [9.002, 0.456, 12.852], [3.8, 6.402, 10.807], [2.979, 3.093, 6.403], [3.65, 2.109, 12.245], [3.766, 5.393, 8.226], [9.77, 1.144, 8.591], [4.413, 2.364, 6.635], [6.736, 9.877, 11.18], [8.202, 1.289, 8.994], [4.242, 3.871, 10.3], [1.189, 4.68, 7.985], [5.832, 3.13, 6.327], [2.55, 10.128, 12.071], [2.469, 7.542, 7.366], [9.342, 5.638, 5.438], [0.84, 6.719, 11.61], [3.898, 0.523, 11.88], [9.357, 4.074, 5.884], [6.7, 7.83, 8.35], [0.802, 9.751, 7.365], [1.054, 6.555, 9.982], [0.252, 5.694, 8.846], [4.373, 0.968, 5.786], [9.897, 6.681, 7.846], [2.63, 5.498, 5.903], [8.221, 6.798, 10.338], [3.447, 0.871, 8.788], [8.49, 1.95, 12.487], [0.757, 9.912, 9.981], [6.086, 2.796, 11.88], [9.963, 6.036, 12.066], [7.42, 2.819, 6.607], [1.883, 1.278, 8.605], [4.298, 4.631, 12.766], [0.444, 3.66, 5.797], [4.423, 2.023, 8.223], [1.805, 4.212, 6.528], [0.62, 0.262, 8.604], [7.976, 9.865, 12.238], [3.784, 10.035, 7.926], [9.432, 7.019, 6.305], [6.34, 7.835, 6.773], [5.461, 10.492, 11.993], [9.737, 4.79, 9.736], [6.767, 7.207, 9.815], [1.946, 5.922, 12.49], [8.34, 2.939, 5.198], [7.462, 1.465, 7.54], [6.602, 6.869, 14.565], [3.89, 0.585, 10.254], [4.575, 3.334, 11.802], [8.936, 5.492, 10.962], [3.532, 6.001, 12.352], [3.541, 6.37, 6.951], [8.438, 3.956, 7.282], [7.4, 0.093, 9.826], [2.795, 9.296, 5.629], [7.643, 2.912, 11.505], [5.598, 9.187, 6.209], [0.004, 0.262, 12.319], [0.24, 7.899, 5.762], [1.06, 9.792, 11.573], [7.792, 3.03, 25.783], [8.787, 9.908, 22.06], [2.531, 6.531, 23.658], [3.826, 4.055, 17.878], [7.791, 10.031, 25.784], [3.953, 1.276, 26.281], [0.785, 2.624, 22.784], [1.287, 6.526, 27.376], [7.835, 1.278, 27.741], [10.319, 6.528, 25.982], [10.318, 3.027, 25.984], [4.876, 1.285, 22.26], [2.582, 4.776, 27.752], [1.288, 3.026, 27.376], [8.918, 3.016, 21.896], [6.555, 8.272, 23.384], [9.069, 1.048, 24.089], [7.835, 4.778, 27.739], [6.542, 3.025, 27.37], [3.809, 8.295, 24.076], [9.205, 4.777, 26.268], [2.449, 3.226, 23.715], [5.197, 4.38, 21.596], [7.701, 10.041, 23.743], [0.141, 1.276, 27.796], [10.118, 0.808, 20.089], [6.182, 7.579, 20.672], [5.395, 1.275, 27.802], [9.301, 3.875, 18.083], [0.886, 7.473, 15.161], [1.288, 10.025, 27.376], [0.141, 4.777, 27.798], [2.541, 6.529, 25.795], [6.342, 5.462, 22.754], [10.026, 4.502, 22.461], [6.082, 2.693, 21.523], [5.028, 8.477, 22.183], [10.318, 10.026, 25.985], [3.194, 4.868, 20.638], [3.714, 10.011, 22.136], [5.066, 10.026, 25.989], [6.542, 6.525, 27.37], [2.582, 1.279, 27.753], [5.394, 8.275, 27.801], [3.444, 2.027, 17.892], [9.205, 1.276, 26.269], [0.825, 10.272, 22.543], [2.54, 3.03, 25.793], [7.792, 6.53, 25.783], [7.776, 6.466, 23.643], [3.839, 6.862, 21.951], [2.583, 8.278, 27.75], [3.954, 8.276, 26.279], [9.007, 8.293, 24.121], [10.23, 8.383, 22.383], [5.395, 4.776, 27.801], [7.834, 8.277, 27.738], [4.896, 9.297, 18.704], [2.406, 9.901, 23.688], [9.835, 1.305, 22.221], [0.14, 8.275, 27.798], [5.066, 3.026, 25.989], [3.715, 4.864, 24.141], [6.542, 10.025, 27.371], [9.206, 8.276, 26.268], [8.679, 4.869, 15.4], [3.343, 1.273, 24.058], [3.734, 3.012, 22.222], [5.066, 6.525, 25.987], [3.953, 4.776, 26.28], [2.54, 10.032, 25.794], [7.879, 9.323, 19.117], [1.12, 10.022, 18.267], [1.349, 6.118, 19.0], [10.285, 8.634, 20.257], [3.404, 0.136, 16.937], [8.05, 10.493, 15.996], [7.906, 8.808, 15.979], [3.145, 9.492, 18.586], [2.478, 8.094, 17.343], [4.49, 2.107, 16.105], [10.039, 9.913, 19.018], [1.531, 2.951, 18.285], [5.013, 5.368, 18.083], [3.956, 6.572, 18.895], [2.679, 8.411, 20.025], [5.877, 10.393, 20.867], [4.78, 0.414, 15.46], [6.498, 0.261, 17.277], [1.241, 8.13, 23.792], [0.674, 5.311, 16.907], [0.503, 4.358, 18.604], [2.989, 0.618, 19.38], [0.937, 7.191, 16.837], [6.435, 4.379, 17.075], [6.465, 0.454, 14.825], [1.243, 4.961, 23.556], [8.976, 4.877, 24.144], [8.041, 2.231, 16.007], [5.131, 1.835, 18.926], [8.099, 3.857, 16.629], [6.4, 0.548, 19.169], [7.733, 1.55, 19.441], [4.461, 6.054, 16.215], [1.302, 6.759, 21.675], [6.066, 0.607, 23.589], [5.011, 7.245, 14.987], [9.218, 6.515, 22.198], [4.886, 8.922, 15.634], [3.901, 0.384, 13.988], [7.236, 7.592, 19.235], [5.778, 4.867, 19.638], [0.222, 4.328, 20.347], [8.514, 6.489, 19.461], [4.056, 7.134, 13.418], [6.345, 6.937, 17.81], [10.078, 8.03, 17.559], [9.076, 0.277, 14.472], [2.549, 6.501, 20.389], [9.221, 0.207, 17.395]]}, "structure_after_r2SCAN": {"cell_angstrom": [10.5, 10.5, 33.0], "elements": "O O O O O O Si O Si Si Si O O O O O Si Si Si O O O O O O Si Si Si O O O Si O O O O Si O O O O Si O O O O Si Si O O Si Si O O Si O O O O O Si Si Si Si O O O Si O O O Si O O Hf O O Hf O Hf O O O Hf O Hf O O O O Hf O Hf Hf Hf Hf O O O O O O Hf O O O Hf O Hf O O O O Hf O O Hf Hf O O O Hf O O Hf O Hf O O O Hf Hf O O O Hf Hf O O O O Hf O O O O O O W O W O O W O W O O O W O O O W O W O O O O O O W W O O O O W O O O W O O O O O O O W O", "tags": "101110011011010001010010011000100001011110010000100011110011111001010101211122122221221112212111211211222111121122221212211221122111221221112221111111111111111111111111111111111111111111111111", "positions_angstrom": [[7.973, 2.561, 9.961], [5.072, 6.774, 6.496], [5.971, 5.801, 9.707], [8.004, 4.465, 11.73], [0.842, 8.275, 11.986], [7.881, 7.636, 6.159], [1.552, 8.604, 6.501], [6.276, 8.368, 10.819], [4.418, 5.365, 9.708], [4.148, 9.952, 6.334], [9.038, 0.461, 12.847], [3.826, 6.403, 10.831], [2.979, 3.093, 6.403], [3.675, 2.093, 12.244], [3.766, 5.393, 8.226], [9.77, 1.144, 8.591], [4.413, 2.364, 6.635], [6.766, 9.871, 11.188], [8.202, 1.289, 8.994], [4.246, 3.873, 10.303], [1.189, 4.68, 7.985], [5.832, 3.13, 6.327], [2.582, 10.135, 12.108], [2.469, 7.542, 7.366], [9.342, 5.638, 5.438], [0.864, 6.727, 11.609], [3.925, 0.52, 11.855], [9.357, 4.074, 5.884], [6.7, 7.83, 8.35], [0.802, 9.751, 7.365], [1.07, 6.542, 9.983], [0.252, 5.694, 8.846], [4.373, 0.968, 5.786], [9.897, 6.681, 7.846], [2.63, 5.498, 5.903], [8.231, 6.795, 10.34], [3.447, 0.871, 8.788], [8.501, 1.948, 12.49], [0.801, 9.908, 9.974], [6.1, 2.807, 11.885], [9.986, 6.048, 12.065], [7.42, 2.819, 6.607], [1.883, 1.278, 8.605], [4.293, 4.613, 12.774], [0.444, 3.66, 5.797], [4.423, 2.023, 8.223], [1.805, 4.212, 6.528], [0.62, 0.262, 8.604], [7.998, 9.866, 12.258], [3.784, 10.035, 7.926], [9.432, 7.019, 6.305], [6.34, 7.835, 6.773], [5.481, 10.488, 11.992], [9.744, 4.789, 9.741], [6.778, 7.204, 9.815], [1.972, 5.951, 12.508], [8.34, 2.939, 5.198], [7.462, 1.465, 7.54], [6.739, 6.886, 14.553], [3.9, 0.566, 10.244], [4.586, 3.332, 11.801], [8.953, 5.496, 10.97], [3.56, 6.006, 12.38], [3.541, 6.37, 6.951], [8.438, 3.956, 7.282], [7.427, 0.082, 9.834], [2.795, 9.296, 5.629], [7.657, 2.916, 11.509], [5.598, 9.187, 6.209], [0.026, 0.285, 12.27], [0.24, 7.899, 5.762], [1.095, 9.799, 11.566], [8.131, 2.994, 25.88], [9.116, 9.876, 22.157], [2.867, 6.497, 23.757], [4.118, 4.11, 17.923], [8.13, 9.995, 25.881], [4.292, 1.24, 26.378], [1.106, 2.612, 22.876], [1.627, 6.49, 27.473], [8.174, 1.242, 27.838], [10.659, 6.492, 26.079], [10.658, 2.991, 26.081], [5.197, 1.266, 22.339], [2.922, 4.74, 27.849], [1.627, 2.99, 27.473], [9.239, 2.982, 21.994], [6.908, 8.221, 23.504], [9.4, 1.016, 24.183], [8.174, 4.742, 27.836], [6.881, 2.989, 27.468], [4.157, 8.266, 24.179], [9.544, 4.741, 26.365], [2.774, 3.198, 23.808], [5.485, 4.374, 21.716], [8.051, 9.99, 23.851], [0.481, 1.24, 27.894], [10.349, 0.839, 20.164], [6.497, 7.635, 20.774], [5.735, 1.239, 27.899], [9.549, 3.89, 18.061], [1.059, 7.652, 15.222], [1.627, 9.989, 27.474], [0.48, 4.741, 27.895], [2.881, 6.493, 25.892], [6.664, 5.468, 22.832], [10.35, 4.466, 22.542], [6.396, 2.711, 21.645], [5.353, 8.446, 22.341], [10.657, 9.99, 26.082], [3.471, 4.88, 20.74], [4.041, 9.974, 22.218], [5.405, 9.99, 26.086], [6.881, 6.489, 27.467], [2.922, 1.243, 27.85], [5.734, 8.239, 27.898], [3.684, 2.077, 17.929], [9.544, 1.24, 26.366], [1.164, 10.25, 22.635], [2.879, 2.994, 25.89], [8.132, 6.494, 25.88], [8.119, 6.435, 23.738], [4.143, 6.87, 22.026], [2.922, 8.242, 27.847], [4.294, 8.24, 26.376], [9.366, 8.26, 24.211], [10.563, 8.354, 22.464], [5.734, 4.74, 27.898], [8.173, 8.241, 27.835], [5.113, 9.369, 18.778], [2.743, 9.878, 23.779], [10.166, 1.28, 22.328], [0.48, 8.239, 27.895], [5.405, 2.99, 26.086], [4.062, 4.829, 24.212], [6.881, 9.989, 27.468], [9.545, 8.24, 26.365], [8.952, 4.843, 15.378], [3.691, 1.246, 24.144], [4.021, 2.976, 22.285], [5.406, 6.489, 26.084], [4.292, 4.74, 26.377], [2.879, 9.996, 25.891], [8.144, 9.38, 19.173], [1.358, 10.086, 18.319], [1.635, 6.109, 19.085], [10.539, 8.68, 20.31], [3.627, 0.171, 17.013], [8.241, 10.503, 16.036], [8.095, 8.818, 16.019], [3.36, 9.554, 18.685], [2.693, 8.135, 17.422], [4.713, 2.148, 16.15], [10.274, 9.954, 19.08], [1.791, 3.033, 18.294], [5.314, 5.404, 18.174], [4.252, 6.618, 18.999], [2.92, 8.444, 20.1], [6.172, 10.477, 20.889], [4.951, 0.441, 15.503], [6.715, 0.283, 17.311], [1.59, 8.102, 23.862], [0.856, 5.423, 16.965], [0.737, 4.413, 18.64], [3.226, 0.688, 19.463], [1.138, 7.294, 16.881], [6.706, 4.457, 17.11], [6.631, 0.464, 14.852], [1.593, 4.946, 23.615], [9.316, 4.843, 24.227], [8.244, 2.236, 16.028], [5.375, 1.912, 18.963], [8.346, 3.87, 16.625], [6.64, 0.617, 19.195], [7.982, 1.618, 19.431], [4.686, 6.128, 16.303], [1.59, 6.771, 21.725], [6.381, 0.489, 23.625], [5.156, 7.262, 15.001], [9.535, 6.496, 22.283], [5.067, 8.937, 15.657], [3.998, 0.42, 14.087], [7.534, 7.635, 19.325], [6.042, 4.868, 19.728], [0.422, 4.336, 20.37], [8.813, 6.531, 19.548], [4.125, 7.096, 13.474], [6.621, 6.979, 17.918], [10.288, 8.102, 17.657], [9.199, 0.272, 14.461], [2.846, 6.512, 20.448], [9.451, 0.216, 17.4]]}, "notes_on_the_results": {"note": "This is one small cell. Its step scatters from cell to cell by 0.6 to 1.2 V, depending on the layer, so only the mean of many is a prediction. A state's shares are as the DFT code divides it among the atoms, and another division would give other shares. In 25 of the 108 cells in the mean, cutting 3 bonds or fewer would part the two films. The other 83 have a mean shift of −0.36 ± 0.10 V."}, "run_times": ["melt and quench of 2 cells with the learned potential PET-MAD, 64 runs (192 atoms): 2,823 to 6,207 s each on 4 vCPUs (AMD EPYC, Intel Xeon).", "r²SCAN relaxation, 128 runs (192 atoms): 179 to 1,510 s each on 16 vCPUs (AMD EPYC, Intel Xeon).", "HSE06 single point, 4 runs (192 atoms): 663 to 1,367 s each on 16 vCPUs (AMD EPYC, Intel Xeon)."]}